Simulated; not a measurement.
{"series": "SiClI3*, on the clean faces of conductors", "what_changes": "the face", "about": "These values are gathered from the members' own records, and the series may have further members that aren't given here. A pair of members is compared in the methods that have both. The methods disagree on it if two put it in opposite orders, each by more than any stated margin, and it's otherwise too close to tell if one is within that margin. Signs are counted likewise. A percentage is null where the mean size is within the margin. Agreement between methods doesn't show that they're right.", "quantities": [{"quantity": "the energy of SiClI3(g) → SiClI3*, in eV", "methods_and_checks": ["Plane-wave PAW DFT. rev-vdW-DF2 made the structures and vibrations, from starts that learned potentials proposed, and r²SCAN+rVV10, optB88-vdW and RPBE are single points on those structures. optB88-vdW is close kin to rev-vdW-DF2, so their agreement shows little, and RPBE has no dispersion, so it binds large fragments too weakly. A star marks what is adsorbed. Each fragment is alone in its cell on a clean face, where a film that grows is crowded and rough. Energies are electronic, with no zero-point energy unless they say so. Against 9 binding energies of H, O and small molecules on Ru, Rh and Ir, derived from measurements, the mean absolute error was 0.33 eV (29% of the mean size) in rev-vdW-DF2, 0.49 (43%) in r²SCAN+rVV10, 0.33 (29%) in optB88-vdW and 0.29 (25%) in RPBE. In rev-vdW-DF2, all of them were too strong. RPBE's error is mostly that of NH₃ and two alkanes, which it binds too weakly or not at all. In rev-vdW-DF2, 7 differences between them of over 0.2 eV (0.61 on average) were 25% off, and 100% had the right sign. So rev-vdW-DF2 missed our pass mark (0.2 eV and 25%, with differences under 50% off and 85% right in sign). Trends between faces are barely tested. No measured case had a halogen, a precursor or a large ligand, or was on Mo or a compound."], "members": [{"member": "C49-TiSi₂(021)", "note": "In DFT 2 of its 5 starts didn't stay whole, and the lowest of those became SiClI2* + I*, so this minimum may be a high and short-lived one, whose energy is no guide to how strongly the face binds it.", "rev-vdW-DF2": -0.6, "r²SCAN+rVV10": -0.59, "optB88-vdW": -0.73, "RPBE": 0.29}, {"member": "C54-TiSi₂(111)", "rev-vdW-DF2": -0.73, "r²SCAN+rVV10": -0.68, "optB88-vdW": -0.81, "RPBE": 0.4}, {"member": "CoSi(100)", "rev-vdW-DF2": -2.91, "r²SCAN+rVV10": -3.05, "optB88-vdW": -2.93, "RPBE": -1.25}, {"member": "CoSi₂(110)", "rev-vdW-DF2": -1.15, "r²SCAN+rVV10": -1.24, "optB88-vdW": -1.2, "RPBE": 0.17}, {"member": "CoSi₂(111)", "rev-vdW-DF2": -0.69, "r²SCAN+rVV10": -0.69, "optB88-vdW": -0.83, "RPBE": 0.32}, {"member": "CsCl-type RuSi(110)", "note": "In DFT 1 of its 3 starts didn't stay whole, and the lowest of those became SiClI2* + I*, so this minimum may be a high and short-lived one, whose energy is no guide to how strongly the face binds it.", "rev-vdW-DF2": -1.23, "r²SCAN+rVV10": -1.3, "optB88-vdW": -1.24, "RPBE": 0.19}, {"member": "HfSi(210)", "note": "It has a pose 0.42 eV lower in rev-vdW-DF2 that counts as broken, though its Si–I distance is only 3.28 Å, so its energy depends on where a bond is taken to end. In DFT 1 of its 3 starts didn't stay whole, and the lowest of those became SiClI2* + I*, so this minimum may be a high and short-lived one, whose energy is no guide to how strongly the face binds it.", "rev-vdW-DF2": -3.07, "r²SCAN+rVV10": -2.85, "optB88-vdW": -3.12, "RPBE": -1.02}, {"member": "IrSi(011)", "note": "In DFT 4 of its 5 starts didn't stay whole, and the lowest of those became SiClI2* + I*, so this minimum may be a high and short-lived one, whose energy is no guide to how strongly the face binds it.", "rev-vdW-DF2": -0.89, "r²SCAN+rVV10": -0.95, "optB88-vdW": -0.97, "RPBE": 0.33}, {"member": "MnP-type RhSi(011)", "note": "In DFT 1 of its 5 starts didn't stay whole, and the lowest of those became SiClI2* + I*, so this minimum may be a high and short-lived one, whose energy is no guide to how strongly the face binds it.", "rev-vdW-DF2": -0.95, "r²SCAN+rVV10": -0.96, "optB88-vdW": -1.04, "RPBE": 0.43}, {"member": "Mo₃Si(110)", "note": "In DFT 1 of its 4 starts didn't stay whole, and the lowest of those became SiClI2* + I*, so this minimum may be a high and short-lived one, whose energy is no guide to how strongly the face binds it.", "rev-vdW-DF2": -2.44, "r²SCAN+rVV10": -2.34, "optB88-vdW": -2.43, "RPBE": -0.83}, {"member": "Mo₅Si₃(110)", "note": "In DFT 3 of its 5 starts didn't stay whole, and the lowest of those became SiClI* + 2 I*, so this minimum may be a high and short-lived one, whose energy is no guide to how strongly the face binds it.", "rev-vdW-DF2": -2.52, "r²SCAN+rVV10": -2.45, "optB88-vdW": -2.47, "RPBE": -0.64}, {"member": "NbSi₂(10-12)", "rev-vdW-DF2": -0.85, "r²SCAN+rVV10": -0.8, "optB88-vdW": -0.9, "RPBE": 0.33}, {"member": "NiSi(111)", "rev-vdW-DF2": -0.76, "r²SCAN+rVV10": -0.81, "optB88-vdW": -0.87, "RPBE": 0.3}, {"member": "NiSi₂(111)", "rev-vdW-DF2": -0.71, "r²SCAN+rVV10": -0.7, "optB88-vdW": -0.85, "RPBE": 0.34}, {"member": "PtSi(011)", "note": "It has a pose 1.14 eV lower in rev-vdW-DF2 that counts as broken, though its Si–I distance is only 3.23 Å, so its energy depends on where a bond is taken to end. In DFT 4 of its 6 starts didn't stay whole, and the lowest of those became SiClI2* + I*, so this minimum may be a high and short-lived one, whose energy is no guide to how strongly the face binds it.", "rev-vdW-DF2": -0.7, "r²SCAN+rVV10": -0.76, "optB88-vdW": -0.84, "RPBE": 0.32}, {"member": "TaSi₂(10-12)", "rev-vdW-DF2": -0.73, "r²SCAN+rVV10": -0.7, "optB88-vdW": -0.79, "RPBE": 0.44}, {"member": "TiSi(210)", "note": "In DFT 1 of its 5 starts didn't stay whole, and the lowest of those became SiClI2* + I*, so this minimum may be a high and short-lived one, whose energy is no guide to how strongly the face binds it.", "rev-vdW-DF2": -2.34, "r²SCAN+rVV10": -2.14, "optB88-vdW": -2.46, "RPBE": -0.81}, {"member": "ZrSi₂(021)", "note": "In DFT 3 of its 5 starts didn't stay whole, and the lowest of those became SiClI2* + I*, so this minimum may be a high and short-lived one, whose energy is no guide to how strongly the face binds it.", "rev-vdW-DF2": -0.91, "r²SCAN+rVV10": -0.67, "optB88-vdW": -0.94, "RPBE": 0.65}, {"member": "hexagonal MoSi₂(10-11)", "rev-vdW-DF2": -0.72, "r²SCAN+rVV10": -0.72, "optB88-vdW": -0.85, "RPBE": 0.32}, {"member": "tetragonal MoSi₂(110)", "rev-vdW-DF2": -3.15, "r²SCAN+rVV10": -3.0, "optB88-vdW": -3.15, "RPBE": -1.43}, {"member": "tetragonal MoSi₂(112)", "r²SCAN+rVV10": -1.88, "optB88-vdW": -2.08, "RPBE": -0.68}, {"member": "tetragonal WSi₂(112)", "r²SCAN+rVV10": -1.05, "optB88-vdW": -1.29, "RPBE": 0.1}, {"member": "δ-Ni₂Si(100)", "note": "In DFT 1 of its 5 starts didn't stay whole, and the lowest of those became SiCl* + 3 I*, so this minimum may be a high and short-lived one, whose energy is no guide to how strongly the face binds it.", "rev-vdW-DF2": -1.89, "r²SCAN+rVV10": -2.07, "optB88-vdW": -1.93, "RPBE": -0.55}]}]}